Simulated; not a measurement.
{"material": "amorphous As₃₂Ge₁₀S₅₈", "nominal_atomic_percent": {"As": 32.0, "Ge": 10.0, "S": 58.0}, "how_its_cells_were_made": "A learned potential (a NEP) cooled 6 melts of about 100 atoms (starting temperature 1200 K) at 0.7 K/ps, under 0.3 GPa, and another, PET-MAD, annealed them. VASP, in r²SCAN+rVV10 without spin, then relaxed each glass's atoms and volume at 0 K. The melts were cooled under a load, which was chosen to bring six trial glasses near their measured densities. So fast a quench leaves more disorder than a real glass has, and the composition may really crystallise or unmix.", "cell": "Number 6 of 6. One cell's values scatter about the glass's.", "atoms_in_the_cell": {"As": 32, "Ge": 10, "S": 58}, "structure": {"method": "A learned potential's quench, last relaxed in r²SCAN+rVV10 by our DFT code.", "cubic_cell_side_angstrom": 13.742, "positions_angstrom": {"As": [[0.61, 12.33, 11.27], [9.48, 13.15, 3.06], [4.89, 8.39, 4.25], [6.63, 1.24, 0.12], [1.16, 4.65, 7.09], [4.41, 8.95, 6.68], [11.68, 10.38, 6.67], [6.78, 11.61, 8.19], [11.03, 8.41, 10.71], [4.85, 11.05, 1.69], [11.74, 0.91, 10.69], [1.7, 0.55, 7.29], [5.16, 0.78, 6.95], [4.48, 4.67, 4.54], [7.07, 13.59, 9.73], [13.23, 4.24, 5.31], [1.97, 8.62, 0.7], [3.73, 0.06, 2.99], [7.62, 12.64, 0.14], [11.8, 2.47, 2.87], [6.62, 3.54, 5.29], [1.58, 12.54, 0.95], [13.28, 6.43, 4.03], [7.79, 8.63, 6.51], [6.63, 4.48, 9.0], [8.61, 6.33, 5.82], [11.93, 3.83, 8.72], [2.88, 2.73, 13.38], [3.74, 0.23, 10.18], [4.06, 4.33, 10.91], [12.15, 11.1, 2.31], [9.93, 5.31, 9.05]], "Ge": [[1.93, 4.28, 2.55], [10.18, 5.34, 2.85], [7.81, 8.61, 12.35], [10.95, 8.77, 13.69], [13.62, 11.67, 5.76], [10.0, 12.54, 8.81], [9.03, 3.04, 0.72], [1.93, 8.6, 11.4], [4.95, 7.92, 12.55], [1.17, 9.16, 7.71]], "S": [[4.1, 3.78, 2.45], [8.8, 8.77, 10.37], [1.1, 3.89, 0.54], [5.68, 2.81, 10.2], [0.18, 10.74, 3.71], [0.84, 7.39, 12.9], [1.13, 3.1, 4.28], [3.73, 11.57, 3.59], [5.38, 4.0, 7.13], [6.83, 9.45, 4.6], [5.57, 13.23, 11.33], [9.99, 3.4, 3.96], [13.65, 0.17, 5.91], [11.0, 6.92, 12.46], [8.85, 5.25, 1.08], [3.28, 1.06, 5.67], [8.68, 12.3, 7.05], [8.6, 3.58, 8.37], [11.7, 11.07, 8.85], [12.31, 5.53, 2.16], [5.32, 12.28, 6.64], [0.48, 9.18, 9.85], [10.48, 6.39, 7.12], [3.97, 7.53, 0.77], [6.75, 6.62, 12.44], [12.22, 8.86, 1.77], [7.64, 1.98, 2.07], [12.94, 8.53, 6.86], [1.62, 6.43, 3.18], [11.92, 3.16, 10.88], [1.55, 0.44, 2.54], [10.77, 0.88, 8.64], [2.52, 10.22, 12.85], [4.53, 4.3, 13.12], [2.19, 3.11, 11.25], [9.72, 7.16, 4.03], [6.7, 12.28, 2.21], [2.69, 7.59, 7.29], [0.95, 0.1, 13.01], [8.83, 9.14, 0.52], [2.6, 12.02, 10.2], [6.49, 1.3, 5.14], [9.74, 13.02, 0.81], [6.04, 7.7, 7.59], [3.77, 7.66, 10.65], [3.91, 12.94, 0.65], [11.19, 2.5, 0.69], [13.55, 5.44, 8.76], [8.82, 12.38, 10.68], [1.07, 2.6, 8.09], [5.97, 9.9, 12.38], [11.58, 10.16, 12.08], [0.08, 0.34, 9.96], [1.8, 11.08, 6.78], [10.33, 11.07, 3.64], [5.9, 6.37, 4.05], [8.12, 2.4, 12.56], [11.48, 0.33, 3.56]]}}, "density": {"method": "The volume that VASP's r²SCAN+rVV10 gave after the learned potential's quench.", "known_error": "It was about 4% under the measured density in 32 chalcogenide glasses and films.", "g_per_cm3": 3.19}, "thermal_conductivity": {"method": "Calculated by the harmonic theory of Allen and Feldman, in r²SCAN+rVV10 without spin, by our plane-wave PAW DFT code. That relaxed the cell's atoms again at its volume, to 0.003 eV/Å, and found its force constants by perturbation theory, at 300 eV and Γ. They were interpolated to 4×4×4 wavevectors, with the long-ranged forces of the Born charges. A mode's diffusivity sums its couplings to the others by the heat flux, and we gave that sum's delta function a Gaussian's standard deviation of 0.57 meV, which is four spacings of the lower half of the modes. The modes have Bose–Einstein statistics, and the structure is frozen at every temperature. Anharmonicity, the long free paths of sound waves, any electrons' heat and a film's interfaces are left out.", "known_error": "It usually reads low, and it failed its check on changes. For about 35 chalcogenide glasses and films at room temperature, it gave a median of about 0.75 of the measured value, and 0.6 to 1.15 for eight in ten. Most bulk selenides read about 0.7, as did Ge₂Sb₂Te₅, the best-measured film, while one laboratory's films and two Te-rich glasses mostly read high. It followed the changes among bulk Ge–Ga–Se glasses, but among like tellurides it did worse than assuming none. Other temperatures are unchecked, and many such glasses soften or crystallise below 600 K.", "at_300_k_w_per_m_k": 0.198, "along_x_y_and_z_at_300_k_w_per_m_k": [0.25, 0.162, 0.181], "by_temperature_w_per_m_k": {"100 K": 0.161, "150 K": 0.179, "200 K": 0.189, "250 K": 0.194, "300 K": 0.198, "400 K": 0.201, "500 K": 0.203, "600 K": 0.204}}, "dielectric_response": {"method": "Perturbation theory in r²SCAN+rVV10 by our DFT code, on one shifted k-point, with the ions' part from the harmonic modes at Γ. One soft mode can dominate that part in a cell.", "known_error": "These weren't checked against measurements, and defect levels in a quenched cell's gap can inflate them. In 99 chalcogenide cells the electronic constant was a median 6% above that of a method in VASP, and the static one 9%. In this cell, the program warned that the k-points may be too few for this response.", "electronic_dielectric_constant": 6.56, "static_dielectric_constant": 9.94, "mean_born_charges_e": {"As": 1.6, "Ge": 2.64, "S": -1.34}}, "run_times": ["r²SCAN+rVV10 relaxation, perturbation theory with a field and Allen–Feldman sums in our DFT code (100 atoms): 531 s on 16 vCPUs (AMD EPYC)."]}